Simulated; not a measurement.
{"formula": "C8H12F6N4O6S2Zn", "space_group": "P-1", "property": "Bader charges", "method": {"name": "r²SCAN+rVV10, with Bader's analysis of the density", "program": "our DFT code", "known_error": "In our tests on over 100 crystals, our DFT code's and VASP's mean charges of an element differed by 0.01 e in the median, and by about 0.3 e at most, in perchlorates, where our DFT code's match a calculation with all the electrons."}, "notes": ["Sites are numbered by element in the order of the structure's list, and are given only where an element's atoms differ by 0.05 e or more.", "A Bader charge is not an oxidation state: in a salt it's usually smaller, and in an alloy it also counts how the atoms share the space.", "Our own script averages the atoms' charges, and gives any maximum of the density on a bond between two like atoms of a non-metal or metalloid to those atoms.", "The remaining notes are on the crystal's structure and ground state.", "The gap in r²SCAN+rVV10 is typically 20 to 30% too narrow, by our tests."], "values": {"mean_charges_e": {"Zn": 1.47, "C": 1.07, "O": -1.39, "N": -1.37, "H": 0.07, "S": 3.5, "F": -0.67}, "charges_of_unlike_sites_e": {"C1": 0.32, "C2": 1.82, "C3": 0.33, "C4": 1.82, "C5": 1.8, "C6": 1.83, "C7": 0.3, "C8": 0.32, "H1": 0.11, "H2": 0.06, "H3": 0.05, "H4": 0.07, "H5": 0.07, "H6": 0.07, "H7": 0.09, "H8": 0.04, "H9": 0.1, "H10": 0.09, "H11": 0.07, "H12": 0.04}, "mean_basin_volumes_Å3": {"Zn": 8.9, "C": 7.1, "O": 16.8, "N": 14.3, "H": 6.3, "S": 4.8, "F": 15.0}}, "structure": {"cell": {"a": 8.858, "b": 9.444, "c": 10.951, "alpha": 97.14, "beta": 111.55, "gamma": 96.44}, "sites": [["Zn", "1a", 0, 0, 0], ["Zn", "1c", 0, 0.5, 0], ["C", "2i", 0.0279, 0.2896, 0.6338], ["C", "2i", 0.1027, 0.128, 0.7906], ["C", "2i", 0.196, 0.0982, 0.6109], ["C", "2i", 0.2447, 0.3931, 0.369], ["C", "2i", 0.3315, 0.3921, 0.0568], ["C", "2i", 0.3522, 0.8925, 0.3259], ["C", "2i", 0.3846, 0.5348, 0.8003], ["C", "2i", 0.4924, 0.2042, 0.1176], ["O", "2i", 0.0192, 0.608, 0.8407], ["O", "2i", 0.0336, 0.7812, 0.696], ["O", "2i", 0.1265, 0.1855, 0.1631], ["O", "2i", 0.149, 0.6846, 0.1467], ["O", "2i", 0.2197, 0.9067, 0.071], ["O", "2i", 0.4237, 0.7495, 0.1413], ["N", "2i", 0.0982, 0.0923, 0.8873], ["N", "2i", 0.1096, 0.1703, 0.6848], ["N", "2i", 0.2047, 0.4272, 0.0044], ["N", "2i", 0.4751, 0.3557, 0.1094], ["H", "2i", 0.0085, 0.6542, 0.2915], ["H", "2i", 0.0795, 0.7527, 0.4582], ["H", "2i", 0.1136, 0.3642, 0.6118], ["H", "2i", 0.1193, 0.0808, 0.5047], ["H", "2i", 0.2184, 0.995, 0.6424], ["H", "2i", 0.3125, 0.1668, 0.6301], ["H", "2i", 0.2767, 0.5542, 0.821], ["H", "2i", 0.3633, 0.5445, 0.6971], ["H", "2i", 0.3844, 0.1329, 0.0435], ["H", "2i", 0.4108, 0.4274, 0.8169], ["H", "2i", 0.398, 0.8147, 0.9007], ["H", "2i", 0.4944, 0.8153, 0.783], ["S", "2i", 0.058, 0.2837, 0.2344], ["S", "2i", 0.2795, 0.7972, 0.1515], ["F", "2i", 0.2014, 0.4912, 0.4438], ["F", "2i", 0.2338, 0.9496, 0.3521], ["F", "2i", 0.3302, 0.3086, 0.4479], ["F", "2i", 0.3433, 0.4637, 0.3209], ["F", "2i", 0.4041, 0.7991, 0.408], ["F", "2i", 0.4774, 1, 0.3515]], "relaxed_in": "r²SCAN+rVV10", "starting_structure": "a measured one from the Crystallography Open Database"}, "ground_state": {"method": "r²SCAN+rVV10", "program": "our DFT code", "energy_above_hull_meV_per_atom": 325, "magnetic_order": "none"}, "notes_on_the_results": {"notes": ["The basins leave out 4% of the cell, where the density is under 0.001 electrons per bohr³.", "The remaining notes are on the crystal's structure and ground state.", "Its volume ends 6% smaller than in the measured structure from which it began. The calculation leaves out thermal and zero-point expansion."]}, "run_times": {"this_property": ["Our DFT code, r²SCAN+rVV10 single point with Bader charges (78 atoms, 48 k-points): 73 s on 16 vCPUs (AMD EPYC)."]}}